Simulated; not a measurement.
{"formula": "RbLiNbBr6", "space_group": "P-31c", "property": "refractive index and optical absorption", "method": {"name": "r²SCAN+rVV10 by independent particles, moved to HSE06's gap, without excitons, local fields, phonons or spin–orbit coupling", "program": "dft", "known_error": "We have no test on magnets, and in our tests on 54 other crystals with direct gaps over 1.2 eV, it missed the refractive index measured below the gap by 3% on average."}, "notes": ["The onsets share the error of HSE06's gap. In our one test on a magnet of a 4d or 5d metal HSE06's gap was about 2 eV wider than the measured one, and in 44 magnetic insulators of 3d metals it missed by 0.7 eV on average.", "Coordinates of k are in the reciprocal axes of the conventional cell.", "The remaining notes are on the crystal's structure and ground state.", "Without a U, the gap in r²SCAN+rVV10 of a compound with moments on an open d shell can be several times too narrow.", "r²SCAN+rVV10 can choose the wrong magnetic order, or give one to a crystal that really has none."], "caution": "Some of these results are doubtful; see the notes after them.", "values": {"refractive_index_at_long_wavelengths": 1.91, "electronic_permittivity": 3.66, "refractive_index_at_589_nm": 1.87, "refractive_index_at_589_nm_by_polarisation": {"across c": 1.85, "along c": 1.9}, "birefringence_at_long_wavelengths": 0.022, "birefringence_at_589_nm": 0.044, "abbe_number": null, "onset_of_direct_absorption_at_1_per_μm_eV": 1.58, "onset_above_band_gap_eV": 0.01, "onset_of_direct_absorption_at_10_per_μm_eV": 1.65, "direct_absorption_at_589_nm_per_μm": 0, "efficiency_of_an_ideal_solar_cell_0.5_μm_thick_by_direct_absorption_percent": 10.4}, "structure": {"cell": {"a": 6.875, "c": 14.708}, "sites": [["Rb", "2b", 0, 0, 0], ["Li", "2c", "1/3", "2/3", 0.25], ["Nb", "2d", "2/3", "1/3", 0.25], ["Br", "12i", 0.0115, 0.3789, 0.6483]], "relaxed_in": "r²SCAN+rVV10", "starting_structure": "a calculated one from the Alexandria database"}, "ground_state": {"method": "r²SCAN+rVV10", "program": "dft", "energy_above_hull_meV_per_atom": 63, "magnetic_order": "ferromagnetic", "kind_of_order_is_decided_in_this_method": false}, "notes_on_the_results": {"notes": ["Every transition is moved up by 1.10 eV, which makes the least direct gap 1.58 eV, as in HSE06. That is also its band gap, to within 0.02 eV.", "The transition across r²SCAN+rVV10's least direct gap, at a point near k = (0.33, 0.29, 0.25), is forbidden or nearly so: its Kane energy 2|p|²/m is under 0.01 eV. The first transition at that point whose mean Kane energy is 1 eV or more lies 2.48 eV higher. But absorption is strong just above that gap, so the transition across the least direct gap doesn't describe the edge.", "The polarisations' onsets lie close together: their spread, from where one reaches 1 per μm to where all do, is 0.04 eV.", "Up to 9 eV, the mean ε₂, smoothed by 0.1 eV, has peaks of 1.4 at 1.7 eV, 3.6 at 4.1 eV, 3.5 at 6.4 eV and 3.6 at 7.6 eV.", "The mean index rises by 0.2730 from 656 to 486 nm, for an Abbe number of 3.2, which doesn't count, since the crystal absorbs at or near those wavelengths.", "Sunlight (AM1.5G) offers 26.6 mA/cm² above the band gap of 1.57 eV, of which a film 500 nm thick on a mirror, with no reflection at its front, absorbs 9.1. With only the radiative loss of a perfect absorber with that gap, a film's efficiency would be 10.4%. That is as uncertain as the absorption near the edge.", "The shift exceeds the gap that it corrects, so the strength of the absorption near the edge is uncertain. Where that absorption is strong, the index is uncertain too, even at long wavelengths. In a magnet one shift for all transitions is crude, and those within an ion's own shell, which colour many such crystals, are missing.", "The remaining notes are on the crystal's structure and ground state.", "The magnetic order is undecided, since the lowest states are too close to rank with confidence."]}, "run_times": {"this_property": ["HSE06 single point with band energies (18 atoms, 12 k-points, bands at 5 k-points, spin-polarised): 98 s on 16 vCPUs (Intel Xeon).", "r²SCAN+rVV10 single point with independent-particle optics (18 atoms, 96 k-points, 182 bands, k·p interpolation between the k-points, spin-polarised): 25 s on 16 vCPUs (AMD EPYC).", "r²SCAN+rVV10 single point with independent-particle optics (18 atoms, 96 k-points, 1 k-point for the optics, 34 empty bands, spin-polarised): 22 s on 16 vCPUs (AMD EPYC).", "Together these used 39 vCPU-minutes."]}}